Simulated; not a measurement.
{"formula": "Cr4Mn5Al", "space_group": "P4/mmm", "property": "magnetic ground state among collinear orders", "method": {"name": "r²SCAN", "program": "dft", "known_error": "On metals of V to Ni other than oxides and halides in our tests, it told rightly whether a magnet has a net moment or is an antiferromagnet in 82 of 96, made strong magnets' net moments 14% too large on average, and gave moments to 13 of 22 that have no magnetic order. Its competing phases and elements may have used any of our builds. Put on one zero, their energies agreed within 0.13 meV per atom in nine of ten, but about one magnetic run in fifty ended in another state."}, "notes": ["The moments are spins alone, and a site's is that within a sphere whose radius is about 0.4 of its atom's shortest bond.", "A label such as Cr1 counts that element's sites, in the structure's order.", "Moments that are too large can reverse the polarisation's sign, as they do in iron.", "r²SCAN puts the magnetic metals Cr, Fe and Co too low in energy beside many of their compounds, so one that has been made can seem unstable, most of all where that element is among its competing phases.", "In our tests r²SCAN made most magnetic metals' net moments too large, a few by over half. A weak moment can be several times too large, and even a large one may not be real.", "r²SCAN's large moments on Cr or Mn made several metals' volumes over 5% too large in our tests."], "caution": "Some of these results are doubtful; see the notes after them.", "values": {"magnetic_order": "ferrimagnetic", "kind_of_order_is_decided_in_this_method": true, "net_moment_μB_per_formula_unit": 6.55, "magnetisation_T": 0.54, "site_moments_μB": {"Cr1": -2.94, "Cr2": -2.8, "Mn1": 3.75, "Mn2": 3.75, "Mn3": 3.61, "Al": -0.08}, "spin_polarisation_at_fermi_level_percent": -13, "list_of_orders": [{"order": "the ground state's order (spins opposed in all of the Cr2–Mn3 pairs at 2.60 Å, all of the Cr2–Mn2 pairs at 2.64 Å, all of the Cr1–Mn1 pairs at 2.64 Å, all of the Cr1–Mn2 pairs at 2.65 Å and none of the Mn3–Mn3 pairs at 3.14 Å)", "energy_meV_per_magnetic_atom": 0}, {"order": "spins opposed in all of the Cr2–Mn3 pairs at 2.60 Å, all of the Cr2–Mn2 pairs at 2.64 Å, all of the Cr1–Mn1 pairs at 2.64 Å, all of the Cr1–Mn2 pairs at 2.65 Å and all of the Mn3–Mn3 pairs at 3.14 Å", "energy_meV_per_magnetic_atom": 28}, {"order": "spins opposed in all of the Cr2–Mn3 pairs at 2.60 Å, half of the Cr2–Mn2 pairs at 2.64 Å, all of the Cr1–Mn1 pairs at 2.64 Å, all of the Cr1–Mn2 pairs at 2.65 Å and all of the Mn3–Mn3 pairs at 3.14 Å", "energy_meV_per_magnetic_atom": 99}]}, "structure": {"cell": {"a": 3.06, "c": 15.161}, "sites": [["Cr", "2g", 0, 0, 0.1003], ["Cr", "2g", 0, 0, 0.3013], ["Mn", "1c", 0.5, 0.5, 0], ["Mn", "2h", 0.5, 0.5, 0.2015], ["Mn", "2h", 0.5, 0.5, 0.3965], ["Al", "1b", 0, 0, 0.5]], "relaxed_in": "r²SCAN", "starting_structure": "a calculated one from the Alexandria database"}, "ground_state": {"method": "r²SCAN", "program": "dft", "energy_above_hull_meV_per_atom": 34}, "notes_on_the_results": {"notes": ["By their coarse meshes of k-points, the list's energies can be several meV off.", "The polarisation is averaged over about 0.1 eV, and is negative since it favours the minority spin.", "Spins are opposed in all of the Cr2–Mn3 pairs at 2.60 Å and in all of the Cr2–Mn2 pairs at 2.64 Å.", "This is the lowest state found from 70 collinear starts. The list's distances and energies, per Cr or Mn atom, are from rougher runs with fewer k-points, on the structure relaxed from parallel spins. Some spins of a parallel start turned over by themselves, so there is no relaxed parallel state to compare with. The list leaves out further states, from +108 up."]}}